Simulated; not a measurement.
{"formula": "SiS2", "space_group": "Ibam", "property": "core-level shift in X-ray photoemission", "of": {"line": "Si 2p", "reference": "silicon, in space group 227"}, "method": {"name": "r²SCAN without spin–orbit coupling, with a core electron taken out of one atom in a supercell of 48 atoms, and the valence electrons relaxed (ΔSCF). Our own script subtracts the reference crystal's result", "program": "VASP 6.6.1, with our DFT code and pydefect 0.10.1 for a charged supercell's images", "known_error": "In our tests on 31 lines of mostly covalent crystals with a gap and no oxygen or halogen, it missed the measured shifts by 0.3 eV on average, usually too high, and by about 0.9 in diamond, AlN and ZnS, while in ionic oxides most shifts were about 1 eV too high."}, "notes": ["The hole leaves the supercell charged. The screening part includes a correction of +0.50 eV for its periodic images, with the electrons' permittivity of 3.4 to 4.8 that our DFT code gives in r²SCAN.", "Counted from the valence band's top, as the known error's measurements of such crystals are too, a shift tells as much of that top as of the atom's charge. Counted from the Fermi level, as most spectra are, the line would lie higher by up to that top's real distance from the conduction band. The top is r²SCAN's, whose error differs between kinds of state, so a small shift between two crystals with unlike tops may be the functional's.", "The reference is counted from its valence band's top, so the shift is higher than it would be from its Fermi level, by up to its gap. The reference's hole is corrected for its periodic images, and that is subtracted with it.", "A positive shift is a higher binding energy than the reference's. The initial-state part is from the level's depth in the ground state, and the screening part is positive where the hole is screened less well than in the reference. Satellites, vibrations and surfaces are left out.", "The level's depth is from the crystal's own cell, and the screening part from two runs of the supercell with the same settings, with the hole and without. There the hole's atom is a species of its own, and the others may have softer PAW files.", "The reference was calculated at its measured structure.", "The remaining notes are on the crystal's structure and ground state.", "The crystal lies 7 meV per atom above another structure of this formula, one from the Materials Project in space group P2_1/c, whose strongest bonds, judged by their lengths, form layers.", "A real form can lie above another if it is made at high pressure or temperature. DFT can also misrank two forms, as r²SCAN puts rutile above anatase, and hcp Co above bcc.", "The gap in r²SCAN+rVV10 is typically 20 to 30% too narrow, by our tests."], "values": {"binding_energy_from_the_valence_band_top_eV": 100.57, "binding_energy_shift_eV": 1.78, "initial_state_part_eV": 0.78, "screening_part_eV": 0.99, "counted_from": "the valence band's top", "reference_counted_from": "the valence band's top"}, "structure": {"cell": {"a": 5.537, "b": 9.543, "c": 5.524}, "sites": [["Si", "4a", 0, 0, 0.25], ["S", "8j", 0.211, 0.1184, 0]], "relaxed_in": "r²SCAN+rVV10", "starting_structure": "a measured one from the Crystallography Open Database"}, "ground_state": {"method": "r²SCAN+rVV10", "program": "our DFT code", "energy_above_hull_meV_per_atom": 7, "magnetic_order": "none"}, "run_times": {"this_property": ["Our DFT code, r²SCAN DFPT permittivity and Born charges with their ground state, 2 runs: 3 s (2 atoms, 9×9×9 k-mesh, 9×9×9 k-mesh for the density and further k-points of its own for the field's response) and 19 s (6 atoms, 72 k-points, further k-points of its own for the field's response) on 4 vCPUs.", "pydefect, image-charge correction, 2 runs: 2 s each on 4 vCPUs.", "Its runs, timed or not, include those on its reference."]}}